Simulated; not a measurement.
{"formula": "Ag4ZnGa2", "space_group": "Immm", "property": "relaxed structure and formation energy", "method": {"name": "r²SCAN", "program": "dft", "known_error": "On alloys and other crystals with few anions or none in our tests, it missed measured formation enthalpies by 0.05 eV per atom and volumes by 1.5% on average. Its competing phases and elements may have used any of our builds. Put on one zero, their energies agreed within 0.13 meV per atom in nine of ten, but about one magnetic run in fifty ended in another state."}, "notes": ["A learned potential took the relaxation's first steps, and DFT finished it. No distortion of lower symmetry was looked for, except any that an order of spins or orbitals brings, so the crystal may be unstable against one.", "The hull is built from a list of measured and predicted phases of these elements, in the same method. Most of those were relaxed by a learned potential and then loosely by DFT, which in a few left the potential's cell as it was.", "In our tests the cohesive energies of 22 transition metals missed by 0.4 eV per atom on average, and a compound carries its elements' errors in proportion.", "The states at the Fermi level are averaged over about 0.1 eV.", "A label such as Ag1 counts that element's sites, in the structure's order.", "The formation energy is relative to fcc Ag, hcp Zn and α-Ga.", "Our list of phases has no other structure of this formula, so none was compared."], "caution": "Some of these results are doubtful; see the notes after them.", "structure": {"cell": {"a": 2.87, "b": 4.766, "c": 17.269}, "sites": [["Ag", "4i", 0, 0, 0.1353], ["Ag", "4i", 0, 0, 0.4178], ["Zn", "2b", 0, 0.5, 0.5], ["Ga", "4j", 0.5, 0, 0.2765]], "relaxed_in": "r²SCAN", "before_relaxation": {"source": "a calculated one from the Alexandria database", "space_group": "Immm", "cell": {"a": 2.945, "b": 4.762, "c": 17.501}, "sites": [["Ag", "4i", 0, 0, 0.136], ["Ag", "4i", 0, 0, 0.418], ["Zn", "2b", 0, 0.5, 0.5], ["Ga", "4j", 0.5, 0, 0.2769]]}}, "values": {"formation_energy_eV_per_atom": 0.022, "energy_above_hull_meV_per_atom": 53, "cohesive_energy_eV_per_atom": 2.64, "band_gap_eV": 0.0, "states_at_fermi_level_per_eV_per_atom": 0.25, "unenhanced_sommerfeld_coefficient_mJ_per_K2_per_mol_of_atoms": 0.59, "density_g_per_cm3": 8.94, "volume_Å3_per_atom": 16.88, "magnetic_order": "none", "dimensions_of_bonding": 3, "is_polar": false, "nearest_neighbours_Å": {"Ag–Zn": 2.74, "Ag–Ga": 2.83}, "neighbours": {"Ag1": "2 Zn at 2.74 Å, 4 Ga at 2.83 Å and 6 Ag (2 at 2.87 and 4 at 2.93 Å) [anticuboctahedron]", "Ag2": "2 Zn at 2.77 Å, 2 Ga at 2.83 Å and 7 Ag (1 at 2.84, 2 at 2.87 and 4 at 2.93 Å)", "Zn": "8 Ag (4 at 2.74 and 4 at 2.77 Å) and 2 Zn at 2.87 Å", "Ga": "6 Ag at 2.83 Å and 6 Ga (2 at 2.87 and 4 at 2.93 Å) [anticuboctahedron]"}, "lowest_mixture_of_other_formulas": [{"formula": "Ag4ZnGa", "space_group": "Pnma", "share_of_atoms": 0.857, "formation_energy_eV_per_atom": -0.036, "structure_is_from": "Alexandria"}, {"formula": "Ga", "share_of_atoms": 0.143}], "energy_above_that_mixture_meV_per_atom": 53}, "notes_on_the_results": {"notes": ["In a separate calculation of its elastic constants at 0 K, a strain lowered the structure's energy, so it came out mechanically unstable. These values are for it undistorted.", "No lower state came from starting with parallel spins."]}, "run_times": {"relaxation_and_ground_state": ["The learned potential PET-MAD, first guess at the structure, which DFT may not use (7 atoms): 11 s on 4 vCPUs (AMD EPYC).", "r²SCAN single point, 5 runs (7 atoms): from 9 s (80 k-points, spin-polarised) to 21 s (784 k-points) on 4 vCPUs (AMD EPYC), summing to 72 s.", "r²SCAN relaxation, 2 runs (7 atoms): 14 s (400 k-points, 8 steps) and 14 s (784 k-points, 5 steps) on 16 vCPUs (AMD EPYC).", "r²SCAN single point with band energies (7 atoms, 392 k-points, bands at 340 k-points): 12 s on 16 vCPUs (AMD EPYC).", "Together these used 16 vCPU-minutes."]}}